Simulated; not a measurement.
{"formula": "Mn2P2O7", "space_group": "C2/m", "property": "the electronic and static permittivities, Born charges and optical vibrations at Γ", "method": {"name": "the dielectric response, starting from the crystal as relaxed in r²SCAN+D4", "program": "our DFT code", "run_in": "r²SCAN+D4, with HSE06's ε∞", "as_run": ["Our DFT code calculated the vibrations at Γ and the Born charges in r²SCAN+D4, from the forces and the Berry phases with atoms moved, for the relaxed crystal, in its magnetic order. Perturbation theory here doesn't take that functional with spin, so the electronic permittivity is HSE06's, on the same structure. In our tests HSE06's electronic permittivity was 5% below the measured one in MnO, and 7 to 25% below PBEsol+U's in four oxides."], "by_quantity": ["birefringence: HSE06, on the structure from r²SCAN+D4, of the electrons alone, at long wavelengths; in size", "electronic permittivity: HSE06, on the structure from r²SCAN+D4", "refractive index: HSE06, on the structure from r²SCAN+D4, of the electrons alone, at long wavelengths"], "in_general": "Perturbation theory gives the electronic permittivity and, except in most magnets, the Born charges. Where it can't take the ground state's functional, another stands in. Harmonic vibrations give the ions' part. Against measurements, r²SCAN's electronic permittivity was typically 5% off (HSE06's 2%), at worst 31% high or 66% low, and the top frequency 3%. Across 120 crystals, r²SCAN's static permittivity was typically 4% off below 20, and 21% above. Our DFT code gives the electrons' response and force constants. A repeat uses VASP. Our own scripts take slopes where runs give only forces or Berry phases, impose symmetry and sum rules, find the modes, and apply Gonze and Lee's formulas."}, "notes": ["Our DFT code calculated the vibrations at Γ and the Born charges in r²SCAN+D4, from the forces and the Berry phases with atoms moved, for the relaxed crystal, in its magnetic order. Perturbation theory here doesn't take that functional with spin, so the electronic permittivity is HSE06's, on the same structure. In our tests HSE06's electronic permittivity was 5% below the measured one in MnO, and 7 to 25% below PBEsol+U's in four oxides."], "values": {"electronic_permittivity": "2.92 (in HSE06, on the structure from r²SCAN+D4)", "static_permittivity": 9.2, "refractive_index": "1.707 (in HSE06, on the structure from r²SCAN+D4)", "birefringence": "0.027 (in HSE06, on the structure from r²SCAN+D4)", "lowest_optical_vibration_at_Γ_in_cm⁻¹": "89 (in r²SCAN+D4)", "highest_vibration_at_Γ_without_the_longitudinal_shift_in_cm⁻¹": "1109 (in r²SCAN+D4)", "highest_vibration_at_Γ_with_the_longitudinal_shift_in_cm⁻¹": 1224}, "structure": {"cell": {"a": 6.619, "b": 8.539, "c": 4.531, "beta": 102.69}, "sites": [["Mn", "4g", 0, 0.308, 0], ["P", "4i", 0.2173, 0, 0.409], ["O", "2c", 0, 0, 0.5], ["O", "4i", 0.3744, 0, 0.7092], ["O", "8j", 0.2265, 0.1481, 0.2251]], "relaxed_in": "r²SCAN+D4", "starting_structure": "a calculated one from the Materials Project"}, "notes_on_the_results": {"notes": ["Electronic permittivity ε∞, with the ions held: 2.92 along b, and from 2.87 to 2.96 in the plane of a and c, with a mean of 2.92. Well below the gap and above the vibrations, the mean gives a refractive index of 1.707, and the birefringence is 0.027.", "Born charges in e, as means over directions: Mn +2.49, P +3.96, O1 −2.11 (principal values −4.32, −1.04 and −0.97), O2 −1.84 (principal values −2.74, −1.53 and −1.24), O3 −1.78 (principal values −2.65, −1.59 and −1.12).", "Static permittivity, with the ions free and the cell held: 7.68 along b, and from 7.68 to 12.4 in the plane of a and c, with a mean of 9.24. Of the 6.32 that the ions add to the mean, 2.30 comes from the vibration at 152 cm⁻¹ (kinetic energy 61% Mn, 28% O and 11% P), 0.94 from that at 252 cm⁻¹ (53% Mn and 38% O) and 0.54 from that at 302 cm⁻¹ (50% O and 41% Mn). The lowest vibration that adds 0.1 or more is at 89 cm⁻¹ (89% O), and adds 0.43. The polar vibrations' mean frequency, weighted by what each adds and taken over inverse squares, is 177 cm⁻¹.", "Optical vibrations at Γ, without the longitudinal shift, run from 89 to 1109 cm⁻¹, and number 30. The lowest one's kinetic energy is 89% O, and the highest one's 92% O. With the field that a long polar wave brings, the highest frequency in any direction is 1224 cm⁻¹, and that vibration's kinetic energy is 58% O and 41% P.", "For comparison, the crystal was relaxed again and calculated wholly in PBEsol, with a U of 3.9 eV on Mn, without dispersion forces. Its volume there is 1.9% larger. That gives a mean electronic permittivity of 3.17 and a static one of 9.78, with the lowest vibration at 88 cm⁻¹."]}, "run_times": {"this_calculation": ["Our DFT code, r²SCAN+D4 finite-difference Γ-point phonons with their ground state (22 atoms, 40 k-points, spin-polarised): 8.3 min on 16 vCPUs (Intel Xeon).", "Our DFT code, r²SCAN+D4 single point with Berry-phase polarisation, 20 runs (22 atoms, 60 k-points, spin-polarised): 22 s to 1.9 min each on 16 vCPUs, summing to 23 min.", "Our DFT code, HSE06 single point (22 atoms, 12 k-points, spin-polarised): 20 s on 16 vCPUs (Intel Xeon).", "Our DFT code, HSE06 DFPT permittivity and Born charges with their ground state (22 atoms, 12 k-points, spin-polarised): 5.8 min on 16 vCPUs (AMD EPYC).", "Our DFT code, PBEsol+U single point (22 atoms, 40 k-points, spin-polarised): 10 s on 4 vCPUs (Intel Xeon).", "Our DFT code, PBEsol+U single point (22 atoms, 144 k-points, spin-polarised): 32 s on 16 vCPUs (Intel Xeon).", "Our DFT code, PBEsol+U relaxation (22 atoms, 40 k-points, spin-polarised, 6 steps): 6 s on 16 vCPUs (AMD EPYC).", "Our DFT code, PBEsol+U single point with band energies, 3 runs (22 atoms, 144 k-points, spin-polarised): from 13 s (bands at 100 k-points) to 38 s (bands at 47 k-points) on 16 vCPUs, summing to 72 s.", "Our DFT code, PBEsol+U DFPT Γ-point phonons, permittivity and Born charges with their ground state (22 atoms, 40 k-points, spin-polarised): 5.9 min on 16 vCPUs (AMD EPYC).", "Together these used 12 vCPU-hours."]}}